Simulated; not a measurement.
{"formula": "Sr2ScHfAs4", "space_group": "P2/m", "property": "plasma frequency and Fermi velocity", "method": {"name": "r²SCAN+rVV10", "program": "The DFT code and BoltzTraP2 26.3.1", "known_error": "In our tests on 28 metals, its plasma frequencies missed the measured ones by 13% in the median and were mostly too high, most of all in the magnets Fe and FeSn, at 1.7 and 2.6 times the measured."}, "notes": ["BoltzTraP2 interpolated the bands from 288 irreducible k-points. The sums over the Fermi surface are at 300 K, without spin–orbit coupling. The plasma frequency is Drude's, unscreened. All electrons are taken to have one mean free path λ, which isn't calculated. Correlations that make electrons heavier are left out."], "structure": {"cell": {"a": 7.002, "b": 4.023, "c": 7.387, "beta": 108.23}, "sites": [["Sr", "1a", 0, 0, 0], ["Sr", "1e", 0.5, 0.5, 0], ["Sc", "1f", 0, 0.5, 0.5], ["Hf", "1g", 0.5, 0, 0.5], ["As", "2m", 0.2405, 0, 0.7095], ["As", "2n", 0.2669, 0.5, 0.2903]], "relaxed_in": "r²SCAN+rVV10", "starting_structure": "a calculated one from the Alexandria database"}, "values": {"plasma_frequency_eV": 2.93, "rms_fermi_velocity_1e5_m_per_s": 5.17, "resistivity_times_mean_free_path_1e-16_ohm_m2": 31.4, "lowest_plasma_frequency_eV": 2.24, "highest_plasma_frequency_eV": 3.25, "resistivity_times_mean_free_path_along_best_axis_1e-16_ohm_m2": 25.6, "resistivity_times_mean_free_path_along_worst_axis_1e-16_ohm_m2": 54.0}, "ground_state": {"method": "r²SCAN+rVV10", "program": "dft", "energy_above_hull_meV_per_atom": 56, "magnetic_order": "none"}, "notes_on_the_results": {"notes": ["The plasma frequency is 3.25 eV along a, 3.21 along b and 2.24 normal to the ab plane, with a root mean square of 2.93. On their own k-mesh, these sums have 0.30 states per eV and atom at the Fermi level.", "The resistivity times λ is 25.6 × 10⁻¹⁶ Ω m² along b, 26.3 at 2° from a and 54.0 at 2° from the normal to the ab plane, with a harmonic mean of 31.4."]}, "run_times": {"this_property": ["r²SCAN+rVV10 single point with band energies, 3 runs (8 atoms, 240 k-points): from 13 s (bands at 288 k-points) to 18 s (bands at 320 k-points) on 16 vCPUs (AMD EPYC), summing to 45 s.", "BoltzTraP2, band interpolation and Boltzmann transport, 2 runs (8 atoms, 5 bands): 3 s (113 irreducible k-points) and 3 s (288 irreducible k-points) on 4 vCPUs (AMD EPYC).", "Together these used 12 vCPU-minutes."]}}